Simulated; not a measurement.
{"formula": "Cd2ZnSe2S", "space_group": "Cmc2_1", "property": "point defect", "of": {"defect": "Se vacancy"}, "method": {"name": "HSE06 supercell at one k-point, with the atoms held where r²SCAN+rVV10 left them after a search in PBEsol, and corrected for its size", "program": "VASP 6.6.1, with our DFT code for the band gap and the permittivities, and pydefect 0.10.1 for the correction", "known_error": "Seven anion vacancies' levels were 0.5 eV from measured ones on average."}, "notes": ["Charges from +2 to −2 were calculated, in a supercell of 48 atoms whose images lie 9.8 Å apart. There, at one mean-value k-point, away from Γ, VASP relaxed 14 defect structures with PBEsol, and then, with r²SCAN+rVV10, the best at each charge that the defect held. A relaxation stops, often at its first step in the second functional, once it is predicted to gain under 4 meV more in the first or 8 meV in the second, and that gain is counted. One that runs out of steps may have up to 50 meV left. The size correction (after Kumagai and Oba) uses a static permittivity of 9.2 to 9.8 by axis.", "The remaining notes are on the crystal's structure and ground state.", "The gap in r²SCAN+rVV10 is typically 20 to 30% too narrow, by our tests."], "values": {"host_band_gap_eV": 2.03, "stable_charges": [2, 0], "transition_levels": [{"charges": "+2/0", "above_valence_band_eV": 1.08, "below_conduction_band_eV": 0.95}]}, "structure": {"cell": {"a": 12.505, "b": 7.166, "c": 6.708}, "sites": [["Cd", "8b", 0.1588, 0.1754, 0], ["Zn", "4a", 0, 0.3515, 0.4833], ["Se", "8b", 0.1557, 0.1793, 0.6059], ["S", "4a", 0, 0.3563, 0.1348]], "relaxed_in": "r²SCAN+rVV10", "starting_structure": "a calculated one from the Alexandria database"}, "ground_state": {"method": "r²SCAN+rVV10", "program": "our DFT code", "energy_above_hull_meV_per_atom": 22, "magnetic_order": "none"}, "notes_on_the_results": {"notes": ["VASP then ran HSE06 on four of the defect's structures and on the perfect cell, with the atoms held. Those are the states that were stable in r²SCAN or might become so, and the hybrid hasn't tested any other charge. The valence-band top is the perfect cell's highest level, moved by r²SCAN's step from its k-point to the true top, and the gap of 2.0 eV is HSE06's by our DFT code.", "As the Fermi level rises through the gap, the defect's charge goes from +2 to 0. (+2/0) lies 1.08 eV above the valence-band top and 0.95 eV below the conduction-band bottom. It takes more than one electron at once (negative U), and there the charge +1 lies 0.52 eV higher. No negative state was found to be stable in the gap.", "Counting from the valence-band top, the study from r²SCAN+rVV10's energies, in the same gap, has (+2/0) at 0.87 eV.", "At a charge of +2, its nearest Zn (at first 2.45 Å away) moves about 0.55 Å outwards, and its 3 nearest Cd (at first 2.64 Å away) move about 0.6 Å outwards. At a charge of 0, its nearest Zn (at first 2.45 Å away) moves about 0.55 Å outwards, and its 3 nearest Cd (at first 2.64 Å away) move about 0.65 Å inwards."]}, "run_times": {"this_property": ["Our DFT code, r²SCAN single point, 2 runs (12 atoms): 9 s (36 k-points) and 20 s (128 k-points) on 4 vCPUs (AMD EPYC).", "Our DFT code, r²SCAN single point with band energies, 3 runs (12 atoms, 36 k-points): from 10 s (bands at 4 k-points) to 27 s (bands at 57 k-points) on 4 vCPUs (AMD EPYC), summing to 47 s.", "Our DFT code, HSE06 single point (12 atoms, 36 k-points): 69 s on 16 vCPUs (AMD EPYC).", "Our DFT code, r²SCAN single point with band energies (12 atoms, 64 k-points, bands at 4 k-points): 20 s on 4 vCPUs (AMD EPYC).", "Our DFT code, r²SCAN DFPT Γ-point phonons, permittivity and Born charges with their ground state (12 atoms, 72 k-points, 6×6×6 k-mesh for the density and further k-points of its own for the field's response): 2.7 min on 16 vCPUs (AMD EPYC).", "pydefect, finite-size charge corrections, 21 runs: 2 to 4 s each on 4 vCPUs (AMD EPYC), summing to 55 s.", "Its runs, timed or not, include those on the perfect crystal, and the semilocal search for the defect's structures."]}}